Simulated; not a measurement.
{"formula": "Rb2CoCl4", "space_group": "Pnma", "property": "Bader charges", "method": {"name": "r²SCAN+U+rVV10 (U = 2.3 eV on Co), with Bader's analysis of the density", "program": "our DFT code", "known_error": "In our tests on over 100 crystals, our DFT code's and VASP's mean charges of an element differed by 0.01 e in the median, and by about 0.3 e at most, in perchlorates, where our DFT code's match a calculation with all the electrons."}, "notes": ["A Bader charge is not an oxidation state: in a salt it's usually smaller, and in an alloy it also counts how the atoms share the space.", "Our own script averages the atoms' charges, and gives any maximum of the density on a bond between two like atoms of a non-metal or metalloid to those atoms.", "The remaining notes are on the crystal's structure and ground state.", "In our tests on five chlorides and bromides, the gap in r²SCAN with a U was up to 1.5 eV too narrow.", "r²SCAN+U+rVV10 can choose the wrong magnetic order, or give one to a crystal that really has none."], "caution": "The crystal's structure or ground state is in some doubt; see the notes after the results.", "structure": {"cell": {"a": 9.249, "b": 7.089, "c": 12.511}, "sites": [["Rb", "4c", 0.019, 0.25, 0.1742], ["Rb", "4c", 0.3724, 0.25, 0.9132], ["Co", "4c", 0.2747, 0.25, 0.5755], ["Cl", "4c", 0.1839, 0.25, 0.4068], ["Cl", "4c", 0.5186, 0.25, 0.5914], ["Cl", "8d", 0.1767, -0.0064, 0.6539]], "relaxed_in": "r²SCAN+U+rVV10 (U = 2.3 eV on Co)", "starting_structure": "a measured one from the Crystallography Open Database"}, "values": {"mean_charges_e": {"Rb": 0.88, "Co": 1.19, "Cl": -0.74}, "mean_basin_volumes_Å3": {"Rb": 28.2, "Co": 12.6, "Cl": 34.0}}, "ground_state": {"method": "r²SCAN+U+rVV10", "program": "our DFT code", "energy_above_hull_meV_per_atom": 1, "magnetic_order": "ferrimagnetic", "kind_of_order_is_decided_in_this_method": false}, "notes_on_the_results": {"notes": ["The remaining notes are on the crystal's structure and ground state.", "An atom of Co has a shortest bond of 2.26 Å, against 2.08 in the starting structure.", "The magnetic order is undecided, since the lowest states are too close to rank with confidence.", "The gap depends on the order: in r²SCAN+U+rVV10 and on the same k-points, another state, with opposed spins and no net moment, has a gap that is 0.07 eV wider."]}, "run_times": {"this_property": ["Our DFT code, r²SCAN+U+rVV10 single point with Bader charges (28 atoms, 48 k-points, spin-polarised): 1.9 min on 16 vCPUs (AMD EPYC)."]}}